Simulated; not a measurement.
{"material": "amorphous Si₀.₅Y₀.₅O₁.₀₇N₀.₄₆ on GaN", "family": "amorphous insulators on GaN and silicon carbide", "design": {"channel": "GaN", "host": "Si", "guest": "Y", "share": 0.5, "nitrogen": 0.3}, "what": "one cell of amorphous Si₀.₅Y₀.₅O₁.₀₇N₀.₄₆", "formula": "Y22N20O47Si22", "method": "Quenched from the melt with the learned potential PET-MAD, which also gave the vibrations, and relaxed with its cell in r²SCAN (our DFT code). The gap with vibrations is from one snapshot, so its difference from the gap at rest is noisy. A gap is at Γ. It passes over one filled level for every 20 anions, and up to as many empty ones that are spread over fewer than ten atoms. The optical permittivity is from r²SCAN in VASP.", "check_against_measurements": {"summary": "Barriers for holes were compared with 18 photoemission values from three groups, mostly of simple oxides on GaN. A change of insulator within one group's values was 0.63 eV off, against 1.03 eV for predicting no change, but among the metal oxides alone it was hardly better than predicting no change. Barriers for electrons failed the same check (1.6 eV off, no better than no change), and oxynitrides, the interface's own dipole and the other properties are unchecked.", "properties": {"barrier for holes": {"bar": "missed, with an error in a change of 0.63 eV, where 0.5 was allowed and predicting no change gives 1.03", "least_change_taken_as_resolved": "0.65 eV"}}, "failed": {"barrier for electrons": "an error in a change of 1.63 eV, against a bar of 0.50 and 1.60 for predicting no change"}}, "known_limit": "Against 12 measured cases on GaN and SiC, ten of this method's conduction edges were within about 0.8 eV, as often high as low. MgO's was about 3 eV too low, and that of an oxide of Al and Ti 1.5 eV too high. So a change in the barrier for electrons between insulators was no better than predicting none.", "caveats": ["By our own rule, a cell is partly crystallised if its cations' strongest Bragg peak is over half a perfect crystal's. Glassy ones have 0.15 to 0.4 of it, and some lie between.", "The hybrid's gaps of these glasses can miss those of real films by about 2 eV either way. Silica's is 9.9 eV against a measured 8.9 (Afanas'ev and Stesmans, 2000), and MgO's barriers on GaN are 2.3 eV for holes and 0.1 for electrons, against a measured 1.2 and 2.8 (Supardan and colleagues, 2019)."], "quench_ps": 13.8, "partly_crystallised": false, "density_g_cm3": 4.075, "optical_permittivity_zz": 3.621, "gap_ev": {"r2scan": 3.803, "hse06": 4.675, "dielectric_dependent_pbe0": 5.634, "dielectric_dependent_pbe0_with_vibrations": 5.753}, "cations": {"Si": {"anions_around": 4.0, "median_bond_angstrom": 1.672}, "Y": {"anions_around": 6.864, "median_bond_angstrom": 2.373}}, "largest_force_left_ev_angstrom": 0.055, "structure_from_learned_potential": {"lattice_angstrom": [[11.392, 0.0, 0.0], [0.0, 11.392, 0.0], [0.0, 0.0, 11.392]], "sites_fractional": [["Si", 0.1415, 0.7612, 0.6612], ["N", 0.2901, 0.6389, 0.0172], ["N", 0.5317, 0.3499, 0.524], ["Y", 0.6696, 0.1496, 0.2577], ["Y", 0.891, 0.1789, 0.5119], ["Y", 0.7791, 0.6654, 0.5125], ["Y", 0.4009, 0.7545, 0.6129], ["N", 0.8157, 0.8164, 0.3584], ["O", 0.1824, 0.0499, 0.7749], ["O", 0.0012, 0.7096, 0.6348], ["Y", 0.9845, 0.7484, 0.2619], ["N", 0.0558, 0.2505, 0.105], ["Y", 0.1588, 0.9826, 0.4175], ["O", 0.2918, 0.0817, 0.5678], ["Si", 0.6138, 0.9182, 0.6063], ["O", 0.5363, 0.6126, 0.9998], ["O", 0.6316, 0.0329, 0.105], ["O", 0.5898, 0.8031, 0.6923], ["O", 0.1218, 0.4341, 0.6835], ["Y", 0.6484, 0.4992, 0.1179], ["Y", 0.439, 0.2501, 0.9816], ["N", 0.0105, 0.3392, 0.4262], ["N", 0.5861, 0.0575, 0.6561], ["O", 0.9163, 0.4216, 0.7883], ["N", 0.5134, 0.8995, 0.4943], ["O", 0.8327, 0.2322, 0.9798], ["Si", 0.0498, 0.3713, 0.7876], ["O", 0.1286, 0.7047, 0.4279], ["Si", 0.6988, 0.2885, 0.9595], ["O", 0.047, 0.231, 0.7812], ["Y", 0.2945, 0.8351, 0.1828], ["N", 0.7514, 0.6631, 0.1837], ["O", 0.2438, 0.247, 0.9722], ["Y", 0.4728, 0.5343, 0.3721], ["Si", 0.6968, 0.7537, 0.2893], ["Y", 0.4675, 0.1361, 0.5244], ["Y", 0.16, 0.336, 0.3026], ["Si", 0.1792, 0.5836, 0.1043], ["Si", 0.9106, 0.7023, 0.7499], ["N", 0.7573, 0.467, 0.5204], ["N", 0.612, 0.6878, 0.398], ["O", 0.25, 0.5111, 0.3953], ["N", 0.0048, 0.0309, 0.9249], ["Si", 0.151, 0.3452, 0.0281], ["O", 0.9581, 0.0006, 0.4367], ["O", 0.7436, 0.2697, 0.4029], ["Y", 0.7478, 0.4064, 0.7091], ["Si", 0.7771, 0.7473, 0.0603], ["O", 0.1194, 0.8888, 0.2577], ["O", 0.2451, 0.1687, 0.3257], ["O", 0.6637, 0.8327, 0.0171], ["Si", 0.908, 0.2562, 0.1075], ["Si", 0.6758, 0.1328, 0.7457], ["O", 0.7741, 0.6492, 0.9562], ["Si", 0.5722, 0.9026, 0.1068], ["O", 0.3642, 0.1311, 0.125], ["N", 0.1045, 0.4282, 0.9145], ["Si", 0.8514, 0.9563, 0.7056], ["N", 0.3745, 0.7264, 0.3712], ["O", 0.4103, 0.6739, 0.7937], ["O", 0.0451, 0.6355, 0.0825], ["O", 0.3991, 0.4337, 0.9597], ["Y", 0.2714, 0.5216, 0.8003], ["Si", 0.8256, 0.9404, 0.4383], ["O", 0.9305, 0.5985, 0.399], ["O", 0.7441, 0.0506, 0.4024], ["N", 0.9597, 0.0472, 0.6718], ["Y", 0.6106, 0.6589, 0.8256], ["O", 0.3671, 0.9208, 0.7362], ["Y", 0.9182, 0.5113, 0.9667], ["Si", 0.4816, 0.4486, 0.6318], ["N", 0.773, 0.9051, 0.5834], ["O", 0.203, 0.6617, 0.2271], ["O", 0.7928, 0.6355, 0.7097], ["O", 0.3411, 0.9739, 0.3033], ["O", 0.7243, 0.4278, 0.9352], ["Si", 0.5084, 0.804, 0.3801], ["O", 0.8867, 0.8396, 0.7877], ["Si", 0.2436, 0.6543, 0.3661], ["Si", 0.2583, 0.9863, 0.6701], ["O", 0.6171, 0.2917, 0.0815], ["Si", 0.0408, 0.0871, 0.7897], ["N", 0.1931, 0.8781, 0.5871], ["Si", 0.412, 0.5524, 0.0401], ["O", 0.4488, 0.5696, 0.5609], ["O", 0.2045, 0.8958, 0.0229], ["N", 0.5777, 0.8448, 0.2463], ["O", 0.9843, 0.6512, 0.8553], ["Y", 0.3368, 0.8179, 0.8969], ["O", 0.7643, 0.2172, 0.6644], ["O", 0.8494, 0.1471, 0.1776], ["Y", 0.865, 0.4337, 0.3417], ["O", 0.863, 0.3913, 0.1428], ["O", 0.4426, 0.8865, 0.0522], ["O", 0.3738, 0.3961, 0.7043], ["N", 0.6185, 0.2171, 0.8572], ["Y", 0.1581, 0.085, 0.037], ["O", 0.7618, 0.0246, 0.8041], ["N", 0.1913, 0.4401, 0.1368], ["Si", 0.6603, 0.3784, 0.452], ["O", 0.636, 0.4369, 0.3163], ["O", 0.4522, 0.5173, 0.1753], ["Si", 0.3626, 0.1096, 0.2652], ["O", 0.4832, 0.1565, 0.3277], ["O", 0.1612, 0.7866, 0.801], ["N", 0.8889, 0.8412, 0.0798], ["Y", 0.0813, 0.5313, 0.5223], ["O", 0.5817, 0.4945, 0.727], ["Y", 0.8192, 0.0147, 0.0071], ["Y", 0.0389, 0.8214, 0.9524], ["O", 0.2206, 0.6433, 0.6369]]}, "structure_after_r2scan": {"lattice_angstrom": [[11.435, -0.249, -0.039], [-0.249, 11.229, 0.193], [-0.039, 0.193, 11.452]], "sites_fractional": [["Si", 0.1419, 0.7592, 0.6626], ["N", 0.2907, 0.6309, 0.0057], ["N", 0.5275, 0.3456, 0.5276], ["Y", 0.6667, 0.1415, 0.2571], ["Y", 0.8921, 0.184, 0.514], ["Y", 0.7834, 0.6664, 0.5124], ["Y", 0.4041, 0.752, 0.611], ["N", 0.8207, 0.8215, 0.3561], ["O", 0.1885, 0.0509, 0.7733], ["O", 0.001, 0.7059, 0.6353], ["Y", 0.9867, 0.764, 0.255], ["N", 0.0448, 0.2525, 0.1158], ["Y", 0.1591, 0.98, 0.4181], ["O", 0.2949, 0.0866, 0.5645], ["Si", 0.6218, 0.9159, 0.605], ["O", 0.5346, 0.6104, 0.9978], ["O", 0.634, 0.0391, 0.0925], ["O", 0.5928, 0.7966, 0.6897], ["O", 0.1122, 0.4443, 0.687], ["Y", 0.6435, 0.4958, 0.1178], ["Y", 0.4282, 0.2388, 0.9794], ["N", 0.0044, 0.3472, 0.4284], ["N", 0.5929, 0.0521, 0.6558], ["O", 0.9114, 0.4117, 0.7964], ["N", 0.5221, 0.9021, 0.492], ["O", 0.8263, 0.2334, 0.9871], ["Si", 0.0459, 0.3719, 0.7931], ["O", 0.1361, 0.735, 0.4073], ["Si", 0.6928, 0.2849, 0.9592], ["O", 0.0567, 0.2324, 0.7835], ["Y", 0.3066, 0.86, 0.1784], ["N", 0.7462, 0.6637, 0.1892], ["O", 0.2369, 0.2405, 0.0013], ["Y", 0.4699, 0.5367, 0.3718], ["Si", 0.6988, 0.7572, 0.2902], ["Y", 0.4743, 0.1264, 0.5211], ["Y", 0.1515, 0.3375, 0.3051], ["Si", 0.1809, 0.589, 0.1013], ["Si", 0.9105, 0.6977, 0.7496], ["N", 0.7547, 0.4682, 0.5183], ["N", 0.6133, 0.6916, 0.4007], ["O", 0.2368, 0.5234, 0.3917], ["N", 0.01, 0.029, 0.928], ["Si", 0.1463, 0.3441, 0.0377], ["O", 0.9628, 0.0068, 0.4354], ["O", 0.7344, 0.2703, 0.4029], ["Y", 0.7441, 0.4041, 0.7097], ["Si", 0.7807, 0.745, 0.0637], ["O", 0.1213, 0.9259, 0.2317], ["O", 0.242, 0.1719, 0.3132], ["O", 0.674, 0.8361, 0.0194], ["Si", 0.899, 0.2548, 0.116], ["Si", 0.6815, 0.1287, 0.7456], ["O", 0.7742, 0.6449, 0.9646], ["Si", 0.5799, 0.9037, 0.1014], ["O", 0.3609, 0.0979, 0.1284], ["N", 0.1048, 0.4251, 0.9186], ["Si", 0.8568, 0.9559, 0.7056], ["N", 0.381, 0.7308, 0.3673], ["O", 0.4119, 0.6698, 0.7901], ["O", 0.0473, 0.6372, 0.0812], ["O", 0.3974, 0.4249, 0.9638], ["Y", 0.2709, 0.5186, 0.8006], ["Si", 0.8303, 0.9435, 0.4377], ["O", 0.9351, 0.6069, 0.3985], ["O", 0.7467, 0.0509, 0.4033], ["N", 0.9671, 0.0501, 0.674], ["Y", 0.6102, 0.6491, 0.8241], ["O", 0.3675, 0.9206, 0.7295], ["Y", 0.9158, 0.5045, 0.9697], ["Si", 0.4753, 0.4407, 0.6326], ["N", 0.779, 0.9049, 0.583], ["O", 0.2144, 0.6777, 0.2145], ["O", 0.7912, 0.6292, 0.7103], ["O", 0.3415, 0.9755, 0.3269], ["O", 0.7192, 0.4276, 0.9332], ["Si", 0.5149, 0.8082, 0.379], ["O", 0.8907, 0.8354, 0.7865], ["Si", 0.2451, 0.6678, 0.3563], ["Si", 0.258, 0.989, 0.6691], ["O", 0.607, 0.2854, 0.0765], ["Si", 0.05, 0.0875, 0.7925], ["N", 0.1842, 0.8839, 0.5904], ["Si", 0.4087, 0.5469, 0.0395], ["O", 0.4409, 0.563, 0.5597], ["O", 0.2119, 0.8935, 0.0151], ["N", 0.5855, 0.8542, 0.2454], ["O", 0.9811, 0.6462, 0.8566], ["Y", 0.3402, 0.8146, 0.8943], ["O", 0.7705, 0.2177, 0.6639], ["O", 0.8445, 0.1374, 0.1835], ["Y", 0.8599, 0.4418, 0.3419], ["O", 0.8512, 0.3879, 0.1493], ["O", 0.4519, 0.8786, 0.046], ["O", 0.3677, 0.3878, 0.7103], ["N", 0.6233, 0.2122, 0.8514], ["Y", 0.14, 0.0727, 0.0737], ["O", 0.7672, 0.0192, 0.803], ["N", 0.1862, 0.4444, 0.1422], ["Si", 0.6543, 0.3774, 0.4518], ["O", 0.629, 0.4409, 0.3179], ["O", 0.4483, 0.5145, 0.1757], ["Si", 0.3602, 0.1097, 0.2691], ["O", 0.482, 0.1654, 0.3224], ["O", 0.1655, 0.7742, 0.8014], ["N", 0.8969, 0.84, 0.0796], ["Y", 0.0798, 0.5338, 0.5184], ["O", 0.5783, 0.4883, 0.7243], ["Y", 0.8226, 0.0134, 0.0037], ["Y", 0.0427, 0.8196, 0.9479], ["O", 0.2205, 0.648, 0.6272]]}, "run_times": ["r²SCAN and HSE06 on the channel's crystal in our DFT code (4 atoms): 11 s on 16 vCPUs (Intel Xeon).", "melt, quench and vibrations of the glass with PET-MAD, 6 runs (111 atoms): 2,288 to 2,747 s each on 4 vCPUs (AMD EPYC).", "r²SCAN relaxation of the glass in our DFT code, 6 runs (111 atoms): 110 to 552 s each on 16 vCPUs (AMD EPYC, Intel Xeon).", "levels of the glass in our DFT code, once with HSE06 and twice with dielectric-dependent PBE0, 6 runs (111 atoms): 171 to 619 s each on 16 vCPUs (AMD EPYC, Intel Xeon).", "melt and quench of the insulator on the channel with PET-MAD, 10 runs (292 atoms): 843 to 2,122 s each on 16 vCPUs (AMD EPYC, Intel Xeon).", "r²SCAN relaxation of the stack in our DFT code, 10 runs (382 atoms): 373 to 959 s each on 16 vCPUs (AMD EPYC, Intel Xeon)."]}